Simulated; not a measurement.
{"formula": "CuVS2", "space_group": "P6_3/mmc", "property": "altermagnetism and spin splitting", "method": {"name": "r²SCAN", "program": "dft", "known_error": "Its classing of a given order agreed with a second analysis for all 137 antiferromagnets in our tests, so it is as sure as the calculated order and structure."}, "notes": ["The remaining notes are on the crystal's structure and ground state.", "r²SCAN can choose the wrong magnetic order, or give one to a crystal that really has none."], "caution": "The crystal's structure or ground state is in some doubt; see the notes after the results.", "values": {"is_altermagnet": false, "largest_spin_moment_within_a_sphere_μB": 0.93}, "structure": {"cell": {"a": 3.255, "c": 14.317}, "sites": [["Cu", "2a", 0, 0, 0], ["V", "2c", "1/3", "2/3", 0.25], ["S", "4e", 0, 0, 0.1497]], "relaxed_in": "r²SCAN", "starting_structure": "a calculated one from the Alexandria database"}, "ground_state": {"method": "r²SCAN", "program": "dft", "energy_above_hull_meV_per_atom": 134, "magnetic_order": "antiferromagnetic"}, "notes_on_the_results": {"notes": ["In the calculated order, spins are opposed in 2/3 of the V–V pairs at 3.26 Å. The real crystal's pattern can be another.", "It isn't an altermagnet, since a translation takes one spin's atoms to the other's, which makes the two spins' bands the same at every k-point. None of the orders that were searched is one.", "The remaining notes are on the crystal's structure and ground state.", "In its magnetic order, a distortion strains the crystal by up to 0.5% and shifts atoms by up to 0.06 Å, which is averaged out in the structure that is given.", "Calculated moments can open a gap as narrow as this crystal's in one that is really a metal, as r²SCAN's do in TaSe₂, though a real gap may also be wider."]}}